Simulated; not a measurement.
{"formula": "LiAg5Cl8", "space_group": "I-4", "property": "Bader charges", "method": {"name": "r²SCAN, with Bader's analysis of the density", "program": "our DFT code", "known_error": "In our tests on over 100 crystals, our DFT code's and VASP's mean charges of an element differed by 0.01 e in the median, and by about 0.3 e at most, in perchlorates, where our DFT code's match a calculation with all the electrons."}, "notes": ["Sites are numbered by element in the order of the structure's list, and are given only where an element's atoms differ by 0.05 e or more.", "A Bader charge is not an oxidation state: in a salt it's usually smaller, and in an alloy it also counts how the atoms share the space.", "Our own script averages the atoms' charges, and gives any maximum of the density on a bond between two like atoms of a non-metal or metalloid to those atoms.", "Electrons between the atoms, as in an electride, count as an atom's unless the density has a maximum there."], "caution": "The crystal's structure or ground state is in some doubt; see the notes after the results.", "structure": {"cell": {"a": 8.798, "c": 7.996}, "sites": [["Li", "2a", 0, 0, 0], ["Ag", "2c", 0, 0.5, 0.25], ["Ag", "8g", 0.2219, 0.25, 0.6298], ["Cl", "8g", 0.0393, 0.2274, 0.3633], ["Cl", "8g", 0.0365, 0.2581, 0.8979]], "relaxed_in": "r²SCAN", "starting_structure": "a calculated one from the Alexandria database"}, "values": {"mean_charges_e": {"Li": 0.91, "Ag": 0.72, "Cl": -0.57}, "charges_of_unlike_sites_e": {"Ag1": 0.64, "Ag2": 0.74, "Cl1": -0.52, "Cl2": -0.61}, "mean_basin_volumes_Å3": {"Li": 3.9, "Ag": 18.2, "Cl": 26.8}}, "ground_state": {"method": "r²SCAN", "program": "our DFT code", "energy_above_hull_meV_per_atom": 27, "magnetic_order": "none"}, "notes_on_the_results": {"notes": ["The remaining notes are on the crystal's structure and ground state.", "The ground state's Fermi level lies about 0.4 eV below a gap of about 2.5 eV, with 2 holes between them for every 14 atoms.", "By the formula's charges, there are holes on its Ag or its anions, which r²SCAN may spread too far. So the real crystal may have moments or a gap, as most other salts with such holes do in our calculations."]}, "run_times": {"this_property": ["Our DFT code, r²SCAN single point with Bader charges (14 atoms, 288 k-points): 21 s on 16 vCPUs (Intel Xeon)."]}}